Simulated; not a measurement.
{"formula": "Ba4Sr15Mg", "space_group": "P4/mmm", "property": "relaxed structure and formation energy", "method": {"name": "r²SCAN", "program": "dft", "known_error": "On alloys and other crystals with few anions or none in our tests, it missed measured formation enthalpies by 0.05 eV per atom and volumes by 1.5% on average. Its competing phases and elements may have used any of our builds. Put on one zero, their energies agreed within 0.13 meV per atom in nine of ten, but about one magnetic run in fifty ended in another state."}, "notes": ["A learned potential took the relaxation's first steps, and DFT finished it. No distortion of lower symmetry was looked for, except any that an order of spins or orbitals brings, so the crystal may be unstable against one.", "The hull is built from a list of measured and predicted phases of these elements, in the same method. Most of those were relaxed by a learned potential and then loosely by DFT, which in a few left the potential's cell as it was.", "The states at the Fermi level are averaged over about 0.1 eV.", "A label such as Ba1 counts that element's sites, in the structure's order.", "The formation energy is relative to bcc Ba, fcc Sr (ferromagnetic in r²SCAN, unlike the real metal; the moments lower that metal by about 8 meV per Sr atom) and hcp Mg.", "Our list of phases has no other structure of this formula, so none was compared."], "caution": "Some of these results are doubtful; see the notes after them.", "structure": {"cell": {"a": 5.907, "c": 32.333}, "sites": [["Ba", "2g", 0, 0, 0.1859], ["Ba", "2g", 0, 0, 0.3948], ["Sr", "1c", 0.5, 0.5, 0], ["Sr", "2e", 0, 0.5, 0.5], ["Sr", "2h", 0.5, 0.5, 0.1843], ["Sr", "2h", 0.5, 0.5, 0.3949], ["Sr", "4i", 0, 0.5, 0.0817], ["Sr", "4i", 0, 0.5, 0.2899], ["Mg", "1a", 0, 0, 0]], "relaxed_in": "r²SCAN", "before_relaxation": {"source": "a calculated one from the Alexandria database", "space_group": "P4/mmm", "cell": {"a": 6.083, "c": 29.612}, "sites": [["Ba", "2g", 0, 0, 0.1872], ["Ba", "2g", 0, 0, 0.3955], ["Sr", "1c", 0.5, 0.5, 0], ["Sr", "2e", 0, 0.5, 0.5], ["Sr", "2h", 0.5, 0.5, 0.1847], ["Sr", "2h", 0.5, 0.5, 0.3956], ["Sr", "4i", 0, 0.5, 0.0823], ["Sr", "4i", 0, 0.5, 0.2909], ["Mg", "1a", 0, 0, 0]]}}, "values": {"formation_energy_eV_per_atom": 0.009, "energy_above_hull_meV_per_atom": 26, "cohesive_energy_eV_per_atom": 1.83, "band_gap_eV": 0.0, "states_at_fermi_level_per_eV_per_atom": 0.62, "unenhanced_sommerfeld_coefficient_mJ_per_K2_per_mol_of_atoms": 1.47, "density_g_per_cm3": 2.78, "volume_Å3_per_atom": 56.41, "magnetic_order": "antiferromagnetic", "kind_of_order_is_decided_in_this_method": true, "net_moment_μB_per_formula_unit": 0.0, "dimensions_of_bonding": 3, "is_polar": false, "nearest_neighbours_Å": {"Sr–Mg": 3.96, "Sr–Sr": 3.96, "Ba–Sr": 4.18}, "neighbours": {"Ba1 and Ba2": "12 Sr at 4.18 to 4.51 Å [cuboctahedron]", "Sr1": "8 Sr at 3.96 Å and 4 Mg at 4.18 Å [cuboctahedron]", "Sr2 and Sr6": "8 Sr at 4.18 to 4.51 Å and 4 Ba at 4.47 to 4.51 Å [cuboctahedron]", "Sr3 and Sr4": "4 Ba at 4.18 Å and 8 Sr at 4.44 to 4.51 Å [cuboctahedron]", "Sr5": "8 Sr (2 at 3.96, 4 at 4.18 and 2 at 4.44 Å), 2 Mg at 3.96 Å and 2 Ba at 4.48 Å [cuboctahedron]", "Mg": "12 Sr (8 at 3.96 and 4 at 4.18 Å) [cuboctahedron]"}, "lowest_mixture_of_other_formulas": [{"formula": "BaSr17", "space_group": "C2/m", "share_of_atoms": 0.742, "formation_energy_eV_per_atom": -0.006, "structure_is_by_analogy": true}, {"formula": "Ba13Sr2", "space_group": "P-1", "share_of_atoms": 0.183, "formation_energy_eV_per_atom": -0.022, "structure_is_from": "Alexandria"}, {"formula": "SrMg2", "space_group": "P6_3/mmc", "share_of_atoms": 0.075, "formation_energy_eV_per_atom": -0.111, "structure_is_from": "the Materials Project"}], "energy_above_that_mixture_meV_per_atom": 26}, "notes_on_the_results": {"notes": ["DFT often gives a metal weak moments that the real one lacks, so this one's may not be real."]}, "run_times": {"relaxation_and_ground_state": ["The learned potential PET-MAD, first guess at the structure, which DFT may not use (20 atoms): 13 s on 4 vCPUs (AMD EPYC).", "r²SCAN single point, 2 runs (20 atoms): 24 s (36 k-points, light settings) and 84 s (16 k-points, spin-polarised) on 4 vCPUs (AMD EPYC).", "r²SCAN single point, 13 runs (spin-polarised, light settings): from 25 s (20 atoms, 36 k-points) to 2.8 min (40 atoms, 32 k-points) on 16 vCPUs (AMD EPYC), summing to 15 min.", "r²SCAN relaxation, 4 runs (spin-polarised): from 93 s (20 atoms, 36 k-points, 6 steps) to 4.7 min (40 atoms, 49 k-points, 4 steps) on 16 vCPUs (AMD EPYC), summing to 11 min.", "r²SCAN single point with band energies, 2 runs (40 atoms, 81 k-points, bands at 38 k-points, spin-polarised): 5.0 to 7.0 min each on 16 vCPUs (AMD EPYC).", "Together these used 10 vCPU-hours."]}}